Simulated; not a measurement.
{"formula": "La4FeSn", "space_group": "Immm", "property": "Mössbauer parameters", "of": {"nucleus": "119Sn"}, "method": {"name": "r²SCAN", "program": "dft", "known_error": "In our tests its isomer shifts missed 27 measured ones by 0.12 mm/s on average, and its splittings were typically a quarter off, and too large for tin(II)."}, "notes": ["The parameters are for atoms at rest. Velocities are for the γ ray of 23.87 keV. The splitting has the sign of eQVzz, for the excited level's tabulated quadrupole moment Q of −132 mb (Stone, IAEA, INDC(NDS)-0833, 2021).", "The hyperfine field rests on the calculated magnetic order, leaves out its orbital and dipolar parts, and isn't given as a value. At Sb in Pd₂MnSb it was 15% too large (Phys. Rev. C 13, OSTI 7362589).", "The isomer shift is against CaSnO₃ or SnO₂, from the density at the nucleus by a straight line that is fitted to the measured shifts of 27 sites. How well it ranks similar crystals hasn't been tested.", "Spin–orbit coupling is left out, which can move the gradients at and beside Sn. In our tests it moved some heavy elements' by next to nothing, and Bi's in Bi₂Se₃ by over half.", "The gradients are those of the magnetic state, whose order, uneven filling of the orbitals or slight distortion can give a site a gradient or an asymmetry that the structure's symmetry forbids.", "The remaining notes are on the crystal's structure and ground state.", "r²SCAN puts the magnetic metals Cr, Fe and Co too low in energy beside many of their compounds, so one that has been made can seem unstable, most of all where that element is among its competing phases.", "r²SCAN can give a metal moments that are too large, or that the real one lacks, and can choose the wrong order."], "caution": "The crystal's structure or ground state is in some doubt; see the notes after the results.", "structure": {"cell": {"a": 6.189, "b": 7.351, "c": 16.01}, "sites": [["La", "4g", 0, 0.2776, 0], ["La", "4i", 0, 0, 0.1921], ["La", "8l", 0, 0.2366, 0.3799], ["Fe", "4e", 0.3112, 0, 0], ["Sn", "4j", 0.5, 0, 0.3054]], "relaxed_in": "r²SCAN", "starting_structure": "a calculated one from the Alexandria database"}, "values": {"sites": {"Sn": {"isomer_shift_mm_per_s": 1.81, "quadrupole_splitting_mm_per_s": 0.45, "Vzz_1e21_V_per_m2": -5.12, "asymmetry": 0.55, "Vzz_axis": "along c", "contact_hyperfine_field_T": null}}}, "ground_state": {"method": "r²SCAN", "program": "dft", "energy_above_hull_meV_per_atom": 89, "magnetic_order": "ferromagnetic", "kind_of_order_is_decided_in_this_method": false}, "notes_on_the_results": {"notes": ["At Sn the calculation gives a contact hyperfine field of −9.3 T, counted as positive along the crystal's net spin moment.", "By Löwdin's projections, Sn's valence shell holds 1.41 s and 3.07 p electrons, of which the p orbital along the axis of Vzz holds 1.04 electrons, and the two across it 1.02 each on average. These counts move charge from anions to cations, so they compare only between sites with like neighbours, and to about 0.03 electron. In our tests an imbalance of under 0.2 electron followed the gradient poorly. In a few test crystals an s electron was worth about +3.6 mm/s of shift, and a p electron −0.4.", "The remaining notes are on the crystal's structure and ground state.", "The crystal's relaxation moved far from the starting structure.", "The crystal's relaxation began in space group C2/m with 12 atoms in the primitive cell, and ended within 0.03 Å of the higher symmetry of space group Immm.", "The magnetic order is undecided, since the lowest states are too close to rank with confidence."]}, "run_times": {"this_property": ["r²SCAN single point with electric field gradients, 2 runs (12 atoms, spin-polarised): 84 s (243 k-points) and 3.6 min (576 k-points) on 16 vCPUs (AMD EPYC).", "r²SCAN single point (12 atoms, 243 k-points, spin-polarised): 87 s on 16 vCPUs (AMD EPYC).", "Together these used 1.7 vCPU-hours."]}}